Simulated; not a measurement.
{"series": "ZrO2 with 2 Y on cation sites, 1 anion vacancy and n uncompensated anion vacancies, in a cell of 32 formula units, stress-free", "what_changes": "the number n", "about": "These values are gathered from the members' own records, and the series may have further members that aren't given here. A pair of members is compared in the methods that have both. The methods disagree on it if two put it in opposite orders, each by more than any stated margin, and it's otherwise too close to tell if one is within that margin. Signs are counted likewise. A percentage is null where the mean size is within the margin. Agreement between methods doesn't show that they're right.", "quantities": [{"quantity": "the monoclinic (P2₁/c) phase's energy over the polar phase's, in meV per formula unit"}, {"quantity": "the tetragonal (P4₂/nmc) phase's energy over the polar phase's, in meV per formula unit"}, {"quantity": "the polar phase's gap, in eV", "methods_and_checks": ["DFT, from structures that the learned potential PET-MAD proposed. Each semilocal functional has its own relaxations, and any other method is a single point on those of r²SCAN+rVV10. The gap counts a defect's level. The nearest checks against measurements follow. The HSE06 gap, against a film of Hf0.5Zr0.5O2: 6% too high on 1 value (mark 10%). This met our marks."], "agreement": {"margin": 0.03, "all methods": {"on_each_pair's_order": {"agree": 3, "disagree": 0}}}}, {"quantity": "the barrier to uniform reversal by the tetragonal structure, in meV per formula unit"}, {"quantity": "the barrier to uniform reversal across the cation planes, in meV per formula unit"}, {"quantity": "the barrier on the lowest free path found, in meV per formula unit"}, {"quantity": "the polarisation that reverses by the tetragonal structure, in μC/cm²", "methods_and_checks": ["DFT, from structures that the learned potential PET-MAD proposed. Each semilocal functional has its own relaxations, and any other method is a single point on those of r²SCAN+rVV10. The nearest checks against measurements follow, for r²SCAN+rVV10. The polarisation by the tetragonal route, against spontaneous ones inferred from Y-doped HfO2 films: 12% off on 3 values (mark 20%). This met our marks. That polarisation, against √3 times the remanent one of (111) HfO2 films with Ce, Y or Zr: 2.1 times as large on 5 values (mark 20%); the changes are 46% off; 2 of 2 go the right way. This missed our marks. A remanent value counts only the part of a film that is polar and switches."], "agreement": {"margin": 0.3, "all methods": {"on_each_pair's_order": {"agree": 0, "disagree": 0, "too_close_to_tell": 3}}}}, {"quantity": "the polarisation that reverses across the cation planes, in μC/cm²", "methods_and_checks": ["DFT, from structures that the learned potential PET-MAD proposed. Each semilocal functional has its own relaxations, and any other method is a single point on those of r²SCAN+rVV10. The nearest checks against measurements follow, for r²SCAN+rVV10. The polarisation by the tetragonal route, against spontaneous ones inferred from Y-doped HfO2 films: 12% off on 3 values (mark 20%). This met our marks. That polarisation, against √3 times the remanent one of (111) HfO2 films with Ce, Y or Zr: 2.1 times as large on 5 values (mark 20%); the changes are 46% off; 2 of 2 go the right way. This missed our marks. A remanent value counts only the part of a film that is polar and switches."], "agreement": {"margin": 0.3, "all methods": {"on_each_pair's_order": {"agree": 0, "disagree": 0, "too_close_to_tell": 3}}}}]}